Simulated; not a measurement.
{"formula": "Sc3NbCo4", "space_group": "I4/mmm", "property": "orbital make-up of the electronic states", "method": {"name": "r²SCAN, with Löwdin's projections of the states", "program": "our DFT code", "known_error": "In our tests on 61 crystals, our DFT code and VASP agreed within 0.05 eV on a centre and 1 point on a share nine times in ten, but another choice of orbitals often changes a share by 10 to 60% of itself, and typically moves a centre by 0.1 eV, or by 0.3 for an early metal's d and 0.7 for a metal's p."}, "notes": ["Our DFT code projects the states on free atoms' orbitals, made orthogonal by Löwdin's method, and our own script averages over energy, so counts and shares are approximate.", "A shell's centre is the mean energy of the middle 80% of its filled states, over all its element's atoms, and its marks are the means around their 10% and 90% points. Its count includes its share of the bonds, so a formally empty shell has one too.", "Energies are from the Fermi level, and states are counted down to −12 eV, or −17 for Sc 3d and Nb 4d. A shell may have gaps between its marks, so its centre is a mean and needn't be a level. Weight in a distant band can pull a mark far out, and the centre too.", "Densities of states are of both spins, and are converged to about 5%, except beside narrow peaks and in dips. Those at the Fermi level are averaged over about 0.1 eV, so beside a steep edge they take in its tail.", "The rest of the states lies in shells that aren't named, such as most elements' outer s, or in no orbital, as between the atoms. Most metals' empty p shells aren't projected on, so their neighbours' counts and shares take in part of that weight.", "The d shell of Sc is wide enough to take in part of the neighbours' states, so its weight in the filled states and at the Fermi level can be too high.", "The remaining notes are on the crystal's structure and ground state.", "r²SCAN can give a metal moments that are too large, or that the real one lacks, and can choose the wrong order."], "structure": {"cell": {"a": 4.416, "c": 12.512}, "sites": [["Sc", "2a", 0, 0, 0], ["Sc", "4e", 0, 0, 0.2498], ["Nb", "2b", 0, 0, 0.5], ["Co", "8g", 0, 0.5, 0.118]], "relaxed_in": "r²SCAN", "starting_structure": "a calculated one from the Alexandria database"}, "values": {"filled_shells": {"Sc 3d": {"electrons_per_atom": 2.0, "centre_eV": -1.95, "lower_mark_eV": -3.7, "upper_mark_eV": -0.6}, "Nb 4d": {"electrons_per_atom": 4.4, "centre_eV": -2.5, "lower_mark_eV": -4.0, "upper_mark_eV": -0.7}, "Co 3d": {"electrons_per_atom": 7.8, "centre_eV": -2.04, "lower_mark_eV": -3.3, "upper_mark_eV": -1.0}}, "states_at_the_fermi_level_per_eV_per_atom": 0.39, "mean_states_per_eV_per_atom_in_ranges_from_the_fermi_level": {"−1.5 to 0 eV": 1.14, "−0.3 to 0 eV": 0.39, "0 to 0.3 eV": 0.4, "0 to 1.5 eV": 0.72}, "shares_at_the_fermi_level_percent": {"Nb 4d": 24, "Sc 3d": 24, "Co 3d": 22, "the rest": 30}, "states_at_the_fermi_level_per_eV_per_atom_of_its_element": {"Sc 3d": 0.25, "Nb 4d": 0.76, "Co 3d": 0.17}}, "ground_state": {"method": "r²SCAN", "program": "our DFT code", "energy_above_hull_meV_per_atom": 0, "magnetic_order": "ferromagnetic"}, "notes_on_the_results": {"notes": ["Within 1.5 eV of the Fermi level the density of states, per eV and atom and averaged over about 0.1 eV, is highest (2.35) at +1.45 eV. Within 1.5 eV of the Fermi level it is lowest (0.34) at +0.30 eV."]}, "run_times": {"this_property": ["Our DFT code, r²SCAN single point with density of states (8 atoms, 9×9×9 k-mesh, 16×16×16 k-mesh for the density of states, spin-polarised): 52 s on 16 vCPUs (AMD EPYC)."]}}